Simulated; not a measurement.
{"material": "amorphous Ti₀.₈Be₀.₂O₁.₁N₀.₄₇ on GaN", "family": "amorphous insulators on GaN and silicon carbide", "design": {"channel": "GaN", "host": "Ti", "guest": "Be", "share": 0.2, "nitrogen": 0.3}, "what": "band alignment of amorphous Ti₀.₈Be₀.₂O₁.₁N₀.₄₇ on GaN(0001)", "method": "The line-up is the mean of 10 stacks in r²SCAN, and the insulator's edges are the median of 6 vibrating cells in dielectric-dependent PBE0. All were quenched with the learned potential PET-MAD. The channel's edges are HSE06's, with spin–orbit coupling. The code is our DFT code, but for the channel's lattice and spin–orbit shift and the permittivity, which are VASP's. The interfaces are abrupt, with no interlayer. A stack has a gap if r²SCAN gives it over 0.3 eV at its one k-point. The others are averaged in, and the barriers are unsound if they are the majority. The optical permittivity is from r²SCAN in VASP.", "check_against_measurements": {"summary": "Barriers for holes were compared with 18 photoemission values from three groups, mostly of simple oxides on GaN. A change of insulator within one group's values was 0.63 eV off, against 1.03 eV for predicting no change, but among the metal oxides alone it was hardly better than predicting no change. Barriers for electrons failed the same check (1.6 eV off, no better than no change), and oxynitrides, the interface's own dipole and the other properties are unchecked.", "properties": {"barrier for holes": {"bar": "missed, with an error in a change of 0.63 eV, where 0.5 was allowed and predicting no change gives 1.03", "least_change_taken_as_resolved": "0.65 eV"}}, "failed": {"barrier for electrons": "an error in a change of 1.63 eV, against a bar of 0.50 and 1.60 for predicting no change"}}, "known_limit": "Against 12 measured cases on GaN and SiC, ten of this method's conduction edges were within about 0.8 eV, as often high as low. MgO's was about 3 eV too low, and that of an oxide of Al and Ti 1.5 eV too high. So a change in the barrier for electrons between insulators was no better than predicting none.", "caveats": ["By our own rule, a cell is partly crystallised if its cations' strongest Bragg peak is over half a perfect crystal's. Glassy ones have 0.15 to 0.4 of it, and some lie between.", "The hybrid's gaps of these glasses can miss those of real films by about 2 eV either way. Silica's is 9.9 eV against a measured 8.9 (Afanas'ev and Stesmans, 2000), and MgO's barriers on GaN are 2.3 eV for holes and 0.1 for electrons, against a measured 1.2 and 2.8 (Supardan and colleagues, 2019)."], "against_photoemission": "This very pair wasn't compared. In the check's TiO₂ on GaN, the insulator's conduction edge over the channel's valence edge is 0.53 eV above one group's measured value, and the barrier for holes is 0.34 eV above one group's measured value. Nitrogen moves the valence edge, and this design may miss by another amount.", "percent_of_stacks_with_a_gap": 100.0, "channel_gap_ev": 3.154, "values": {"electron_barrier_ev": 0.164, "hole_barrier_ev": -0.08, "insulator_gap_ev": 3.238}, "standard_errors_of_sampling": {"electron_barrier_ev": 0.081, "hole_barrier_ev": 0.082, "insulator_gap_ev": 0.066}, "partly_crystallised_but_counted_with_the_rest": {"stacks": "0 of 10", "cells_of_the_glass": "0 of 6"}, "definitions": "The barrier for holes is the channel's valence edge less the insulator's, and that for electrons is the insulator's conduction edge less the channel's. By our own rule, the glass's valence edge passes over one filled level for every 20 anions, which in oxides usually puts it 0.2 to 0.7 eV under the highest, and with nitrogen can put it further. Its conduction edge passes over up to as many empty levels that are spread over fewer than ten atoms.", "run_times": ["r²SCAN and HSE06 on the channel's crystal in our DFT code (4 atoms): 11 s on 16 vCPUs (Intel Xeon).", "melt, quench and vibrations of the glass with PET-MAD, 6 runs (113 atoms): 1,085 to 2,674 s each on 4 vCPUs (AMD EPYC, Intel Xeon).", "r²SCAN relaxation of the glass in our DFT code, 6 runs (113 atoms): 223 to 890 s each on 16 vCPUs (AMD EPYC, Intel Xeon).", "levels of the glass in our DFT code, once with HSE06 and twice with dielectric-dependent PBE0, 6 runs (113 atoms): 370 to 786 s each on 16 vCPUs (AMD EPYC, Intel Xeon).", "melt and quench of the insulator on the channel with PET-MAD, 10 runs (294 atoms): 917 to 1,589 s each on 16 vCPUs (AMD EPYC, Intel Xeon).", "r²SCAN relaxation of the stack in our DFT code, 10 runs (384 atoms): 327 to 1,769 s each on 16 vCPUs (Intel Xeon)."]}